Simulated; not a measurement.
{"formula": "InWO4F", "space_group": "C2/m", "property": "lattice thermal conductivity", "of": {"temperature_K": 600}, "method": {"name": "the phonons' Boltzmann equation by relaxation times, with three-phonon and isotope scattering, and wave-like tunnelling between branches, on forces from r²SCAN", "program": "The DFT code and phono3py 4.13, with our own scripts for the force constants", "known_error": "In our tests near 300 K, some in PBEsol, crystals that were too anharmonic for this method or had imaginary modes came out at 0.3 to 4 times the measured value."}, "notes": ["The crystal is taken as perfectly ordered, and any mixing of its elements on one kind of site, as in a solid solution, would usually lower the conductivity, and greatly if their masses differ widely.", "An element's sites are numbered in the order in which the structure lists them.", "Wavevectors q are in the reciprocal axes of the conventional cell.", "The values leave out spin–orbit coupling.", "The remaining notes are on the crystal's structure and ground state.", "In a wide-gap oxide of Ti, V, Nb, Ta, Mo or W, the gap in r²SCAN is typically 0 to 15% below the measured edge of absorption, by our tests."], "caution": "Some of these results are doubtful; see the notes after them.", "values": {"conductivity_W_per_m_K": null}, "structure": {"cell": {"a": 9.167, "b": 7.122, "c": 8.353, "beta": 118.08}, "sites": [["In", "4i", 0.1784, 0, 0.1911], ["W", "4i", 0.3625, 0, 0.7041], ["O", "4i", 0.2254, 0, 0.4672], ["O", "4i", 0.4315, 0, 0.2611], ["O", "8j", 0.1724, 0.2976, 0.1953], ["F", "4i", 0.0816, 0, 0.9074]], "relaxed_in": "r²SCAN", "starting_structure": "a calculated one from the Alexandria database"}, "ground_state": {"method": "r²SCAN", "program": "dft", "energy_above_hull_meV_per_atom": 29, "magnetic_order": "none"}, "notes_on_the_results": {"notes": ["The conductivity isn't settled, since the fitted force constants give imaginary phonons, among them one of 13i cm⁻¹ at q = (0, 0, 1/6) (in the Brillouin zone of C2/m), moving the atoms mostly along b, with 43% of its kinetic energy on W, 29% on O (14% on O3 and 10% on O2) and 25% on In, so the crystal may be unstable at 0 K in this method, though the error from the fit or the k-points can be as large in a soft mode.", "With the imaginary modes simply left out, phono3py gives 1.4 W/(m K) at 600 K, as a mean over directions, with principal values from 0.89 to 2.1. That is by relaxation times and tunnelling, and without four-phonon scattering. It may be far off, and counts as no value. In our test in DFT, five real crystals with modes of up to 110i cm⁻¹ came out at 0.3 to 1.9 times their measured conductivities.", "Its harmonic spectrum, by frozen waves, leaves it unsettled whether any mode is imaginary. The lowest came out at 10i cm⁻¹ at q = (0, 0, 1/5)."]}, "run_times": {"this_property": ["Drawing of randomly displaced supercells: 1 s on 4 vCPUs (AMD EPYC).", "r²SCAN single point, 82 runs: from 5 s (70 atoms, 4 k-points) to 31 s (70 atoms, 9 k-points) on 16 vCPUs, summing to 17 min.", "r²SCAN single point, 22 runs: from 10 s (42 atoms, 4 k-points) to 30 s (42 atoms, 9 k-points) on 4 vCPUs, summing to 7.7 min.", "r²SCAN DFPT permittivity and Born charges with their ground state (14 atoms, 45 k-points, further k-points of its own for the field's response): 19 s on 16 vCPUs (Intel Xeon).", "phono3py, harmonic phonons, after a fit of force constants to given forces (14 atoms, 490 q-points): 71 s on 16 vCPUs (Intel Xeon).", "phono3py, phonon Boltzmann transport by relaxation times with three-phonon scattering, after a fit of force constants to given forces (14 atoms, 490 q-points): 2.7 min on 16 vCPUs (Intel Xeon).", "Together these used 6.3 vCPU-hours."]}}